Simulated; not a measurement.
{"formula": "Rb2NiVS4", "space_group": "Fddd", "property": "refractive index and optical absorption", "method": {"name": "r²SCAN+rVV10 by independent particles, moved to HSE06's gap, without excitons, local fields, phonons or spin–orbit coupling", "program": "dft", "known_error": "We have no test on magnets, and in our tests on 54 other crystals with direct gaps over 1.2 eV, it missed the refractive index measured below the gap by 3% on average."}, "notes": ["HSE06 can open a false gap in a magnetic chalcogenide, pnictide or intermetallic compound of V, Cr, Fe, Co or Ni that is really a metal, or make a real gap far too wide: in one of our tests three times the measured one.", "The onsets share the error of HSE06's gap. In our tests on 44 magnetic insulators of 3d metals, HSE06 missed the measured gap, mostly an edge of absorption, by 0.7 eV on average, and was usually too wide.", "Coordinates of k are in the reciprocal axes of the conventional cell.", "The remaining notes are on the crystal's structure and ground state.", "r²SCAN's large moments can open a gap in a chalcogenide or pnictide of Fe, Co or Ni that is really a metal, as FeSe is, though a real gap may also be over twice as wide.", "r²SCAN+rVV10 can choose the wrong magnetic order, or give one to a crystal that really has none."], "caution": "Some of these results are doubtful; see the notes after them.", "values": {"refractive_index_at_long_wavelengths": 2.3, "electronic_permittivity": 5.27, "refractive_index_at_589_nm": 2.42, "refractive_index_at_589_nm_by_polarisation": {"along a": 2.96, "along b": 1.98, "along c": 2.46}, "birefringence_at_long_wavelengths": 0.405, "birefringence_at_589_nm": 0.982, "abbe_number": null, "onset_of_direct_absorption_at_1_per_μm_eV": 2.05, "onset_above_band_gap_eV": 0.14, "onset_of_direct_absorption_at_10_per_μm_eV": 2.06, "direct_absorption_at_589_nm_per_μm": 18, "efficiency_of_an_ideal_solar_cell_0.5_μm_thick_by_direct_absorption_percent": 18.7}, "structure": {"origin_choice": 2, "cell": {"a": 5.36, "b": 13.279, "c": 22.977}, "sites": [["Rb", "16g", 0.125, 0.125, 0.3014], ["Ni", "8a", 0.125, 0.125, 0.125], ["V", "8b", 0.125, 0.125, 0.625], ["S", "32h", 0.1171, 0.2791, 0.8231]], "relaxed_in": "r²SCAN+rVV10", "starting_structure": "a calculated one from the Alexandria database"}, "ground_state": {"method": "r²SCAN+rVV10", "program": "dft", "energy_above_hull_meV_per_atom": 0, "magnetic_order": "antiferromagnetic"}, "notes_on_the_results": {"notes": ["Every transition is moved up by 1.49 eV, which makes the least direct gap 2.05 eV, as in HSE06. The band gap in HSE06 is 1.90 eV, and without phonons nothing is absorbed between the two.", "The transition across r²SCAN+rVV10's least direct gap, at a point near k = (0.38, 1, 0), is weak: its Kane energy 2|p|²/m is 0.02 eV, as a mean over polarisations (0.05 along a, 0.00 along b and 0.00 along c). No transition at that point up to 3.0 eV higher has a mean Kane energy of 1 eV. But absorption is strong just above that gap, so the transition across the least direct gap doesn't describe the edge.", "Some polarisation reaches 1 per μm at 2.05 eV, and at 2.24 eV all of them do, a spread of 0.19 eV. By axis, it is first reached at 2.05 eV along a, 2.05 eV along b and 2.23 eV along c.", "Up to 9 eV, the mean ε₂, smoothed by 0.1 eV, has 6 peaks, of which the lowest in energy and the most prominent are 2.6 at 3.0 eV, 6.0 at 3.8 eV, 6.4 at 4.5 eV and 5.2 at 6.7 eV.", "Light of 589 nm lies above the direct gap, so the index there is the real part of a complex one, which we haven't tested and which can change fast with the wavelength. The mean index doesn't rise from 656 nm to 486, where it is 2.59 and 2.52, so it has no Abbe number.", "Sunlight (AM1.5G) offers 16.9 mA/cm² above the band gap of 1.90 eV, of which a film 500 nm thick on a mirror, with no reflection at its front, absorbs 12.7 by direct transitions. With only the radiative loss of a perfect absorber with that gap, a film's efficiency would be 18.7%. That is as uncertain as the absorption near the edge.", "The shift exceeds the gap that it corrects, so the strength of the absorption near the edge is uncertain. Where that absorption is strong, the index is uncertain too, even at long wavelengths. In a magnet one shift for all transitions is crude, and those within an ion's own shell, which colour many such crystals, are missing."]}, "run_times": {"this_property": ["HSE06 single point with band energies (16 atoms, 24 k-points, bands at 1 k-point, spin-polarised): 54 s on 16 vCPUs (AMD EPYC).", "r²SCAN+rVV10 single point with independent-particle optics (16 atoms, 160 k-points, 80-point k-mesh for the optics, 168 bands, k·p interpolation between the k-points, spin-polarised): 1.7 min on 16 vCPUs (AMD EPYC).", "r²SCAN+rVV10 single point with independent-particle optics (16 atoms, 160 k-points, 1 k-point for the optics, 45 empty bands, spin-polarised): 1.9 min on 16 vCPUs (AMD EPYC).", "Together these used 71 vCPU-minutes."]}}